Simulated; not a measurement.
{"formula": "Ta2VIr", "space_group": "P4_2/mmc", "property": "relaxed structure and formation energy", "method": {"name": "r²SCAN", "program": "our DFT code", "known_error": "On alloys and other crystals with few anions or none in our tests, it missed measured formation enthalpies by 0.05 eV per atom and volumes by 1.5% on average. Its competing phases and elements may have used any of our builds. Put on one zero, their energies agreed within 0.13 meV per atom in nine of ten, but about one magnetic run in fifty ended in another state."}, "notes": ["A learned potential took the relaxation's first steps, and DFT finished it. No distortion of lower symmetry was looked for, except any that an order of spins or orbitals brings, so the crystal may be unstable against one.", "The values with spin–orbit coupling rest on a further run, with no atom moved. All the others leave it out. In our tests on six compounds, our DFT code and VASP differed by 0.01 eV per atom on average in the coupling's effect on the formation energy.", "The hull is built from a list of measured and predicted phases of these elements, in the same method. Most of those were relaxed by a learned potential and then loosely by DFT, which in a few left the potential's cell as it was.", "In our tests the cohesive energies of 22 transition metals missed by 0.4 eV per atom on average, and a compound carries its elements' errors in proportion.", "The states at the Fermi level are averaged over about 0.1 eV.", "The formation energy is relative to bcc Ta, bcc V and fcc Ir.", "This is the lowest state found from 13 collinear starts. The list's distances and energies, per V, are from rougher runs with fewer k-points, on the structure relaxed from parallel spins."], "structure": {"cell": {"a": 5.068, "c": 4.967}, "sites": [["Ta", "4j", 0.2509, 0, 0], ["V", "2f", 0.5, 0.5, 0.25], ["Ir", "2c", 0, 0.5, 0]], "relaxed_in": "r²SCAN", "before_relaxation": {"source": "a calculated one from the Open Quantum Materials Database", "space_group": "P4_2/mmc", "cell": {"a": 5.095, "c": 4.978}, "sites": [["Ta", "4j", 0.2509, 0, 0], ["V", "2f", 0.5, 0.5, 0.25], ["Ir", "2c", 0, 0.5, 0]]}}, "values": {"formation_energy_eV_per_atom": -0.471, "energy_above_hull_meV_per_atom": 78, "cohesive_energy_eV_per_atom": 7.4, "band_gap_eV": 0.0, "states_at_fermi_level_per_eV_per_atom": 0.45, "unenhanced_sommerfeld_coefficient_mJ_per_K2_per_mol_of_atoms": 1.06, "density_g_per_cm3": 15.75, "volume_Å3_per_atom": 15.95, "magnetic_order": "none", "list_of_orders": [{"order": "no moments", "energy_meV_per_magnetic_atom": 0}, {"order": "spins opposed in all of the V–V pairs at 2.48 Å (0.4 μB on V)", "energy_meV_per_magnetic_atom": 0.6}], "formation_energy_with_spin_orbit_eV_per_atom": -0.491, "band_gap_with_spin_orbit_eV": 0.0, "states_at_fermi_level_with_spin_orbit_per_eV_per_atom": 0.44, "dimensions_of_bonding": 3, "is_polar": false, "nearest_neighbours_Å": {"V–V": 2.48, "Ta–Ta": 2.52, "Ta–Ir": 2.79}, "neighbours": {"Ta": "6 Ta (1 at 2.52, 1 at 2.54 and 4 at 3.07 Å), 4 Ir (2 at 2.79 and 2 at 2.84 Å) and 4 V at 3.09 Å", "V": "2 V at 2.48 Å (180° apart), 4 Ir at 2.82 Å and 8 Ta at 3.09 Å", "Ir": "8 Ta (4 at 2.79 and 4 at 2.84 Å) and 4 V at 2.82 Å [icosahedron]"}, "lowest_mixture_of_other_formulas": [{"formula": "Ta3Ir", "space_group": "Pm-3n", "share_of_atoms": 0.667, "formation_energy_eV_per_atom": -0.542, "structure_is_by_analogy": true}, {"formula": "V3Ir", "space_group": "Pm-3n", "share_of_atoms": 0.333, "formation_energy_eV_per_atom": -0.563, "structure_is_from": "the Materials Project"}], "energy_above_that_mixture_meV_per_atom": 78}, "notes_on_the_results": {"notes": ["Another structure of this formula, one from the Materials Project in space group Fm-3m, lies 35 meV per atom above the crystal."]}, "run_times": {"relaxation_and_ground_state": ["The learned potential PET-OMat, first guess at the structure, which DFT may not use (8 atoms): 7 s on 4 vCPUs (AMD EPYC).", "Our DFT code, r²SCAN single point, 12 runs: from 7 s (8 atoms, 250 k-points, light settings) to 2.7 min (8 atoms, 686 k-points, spin-polarised) on 4 vCPUs (Intel Xeon), summing to 8.2 min.", "Our DFT code, r²SCAN single point, 7 runs (spin-polarised, light settings): from 7 s (16 atoms, 128 k-points) to 40 s (32 atoms, 64 k-points) on 16 vCPUs, summing to 2.5 min.", "Our DFT code, r²SCAN relaxation (8 atoms, 288 k-points, 5 steps): 16 s on 4 vCPUs (Intel Xeon).", "Our DFT code, r²SCAN single point with band energies (8 atoms, 360 k-points, bands at 174 k-points): 15 s on 4 vCPUs (Intel Xeon).", "Our DFT code, r²SCAN single point with density of states (8 atoms, 128 k-points, 1,024-point k-mesh for the density of states): 18 s on 4 vCPUs (Intel Xeon).", "Our DFT code, r²SCAN+SOC single point with density of states (8 atoms, 128 k-points, 1,024-point k-mesh for the density of states): 18 s on 16 vCPUs (Intel Xeon).", "Together these used 82 vCPU-minutes."]}}